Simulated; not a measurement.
{"formula": "Rb2KNpSe4", "space_group": "P2/m", "property": "Bader charges", "method": {"name": "r²SCAN+rVV10, with Bader's analysis of the density", "program": "our DFT code", "known_error": "In our tests on over 100 crystals, our DFT code's and VASP's mean charges of an element differed by 0.01 e in the median, and by about 0.3 e at most, in perchlorates, where our DFT code's match a calculation with all the electrons."}, "notes": ["Sites are numbered by element in the order of the structure's list, and are given only where an element's atoms differ by 0.05 e or more.", "A Bader charge is not an oxidation state: in a salt it's usually smaller, and in an alloy it also counts how the atoms share the space.", "Our own script averages the atoms' charges, and gives any maximum of the density on a bond between two like atoms of a non-metal or metalloid to those atoms.", "The values leave out spin–orbit coupling.", "The remaining notes are on the crystal's structure and ground state.", "A partly filled 5f shell has several states in r²SCAN, and a calculation can end in one that is up to 0.1 eV per atom above the lowest, with another gap and another ranking of the magnetic orders.", "The ground state's moments on neptunium are the spins alone, without the orbital moments that spin–orbit coupling brings. The real moments on neptunium, and their order, may be quite different, or they may vanish.", "r²SCAN puts the filled 5f levels of neptunium too high and the empty ones too low, so the real gap may be much wider than r²SCAN's.", "r²SCAN+rVV10 can choose the wrong magnetic order, or give one to a crystal that really has none."], "structure": {"cell": {"a": 7.856, "b": 4.345, "c": 8.172, "beta": 107.94}, "sites": [["Rb", "1a", 0, 0, 0], ["Rb", "1e", 0.5, 0.5, 0], ["K", "1f", 0, 0.5, 0.5], ["Np", "1g", 0.5, 0, 0.5], ["Se", "2m", 0.289, 0, 0.699], ["Se", "2n", 0.2976, 0.5, 0.3025]], "relaxed_in": "r²SCAN+rVV10", "starting_structure": "a calculated one from the Alexandria database"}, "values": {"mean_charges_e": {"Rb": 0.79, "K": 0.78, "Np": 1.9, "Se": -1.07}, "charges_of_unlike_sites_e": {"Se1": -1.01, "Se2": -1.13}, "mean_basin_volumes_Å3": {"Rb": 30.0, "K": 20.7, "Np": 20.3, "Se": 40.8}}, "ground_state": {"method": "r²SCAN+rVV10", "program": "our DFT code", "energy_above_hull_meV_per_atom": 78, "magnetic_order": "antiferromagnetic"}, "run_times": {"this_property": ["Our DFT code, r²SCAN+rVV10 single point with Bader charges (16 atoms, 80 k-points, spin-polarised): 5.6 min on 16 vCPUs (Intel Xeon)."]}}